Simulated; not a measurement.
{"material": "BaSnO₃/LaLu₀.₇₅Y₀.₂₅O₃ on LaLu₀.₇₅Y₀.₂₅O₃(001)", "family": "junctions of perovskite oxides", "design": {"substrate": "LaLu0.75Y0.25O3", "face": "001", "first": "BaSnO3", "second": "LaLu0.75Y0.25O3"}, "junction": "BaSnO₃/LaLu₀.₇₅Y₀.₂₅O₃ on LaLu₀.₇₅Y₀.₂₅O₃(001)", "structure": "perovskite", "substrate": "LaLu₀.₇₅Y₀.₂₅O₃", "face": "(001)", "method": {"program": "dft", "version": "0.2.0 for most permittivities and relaxations of superlattices", "settings": "PAW at 520 eV. Each layer is relaxed in r²SCAN as a strained bulk crystal. Its band edges are those of a dielectric-dependent hybrid, which is PBE0 with its share of exact exchange set once to the inverse of the layer's electronic permittivity in r²SCAN. r²SCAN adds the shifts from a finer k-mesh and from spin–orbit coupling. The potentials at the atoms of an r²SCAN superlattice line up the two layers, whose middles are held while the interfaces relax, and the barriers are the mean of its two interfaces'."}, "check_against_measurements": {"summary": "The barrier for holes was compared with five measured junctions (Schafranek et al., 2011; Treske et al., 2015; Baniecki et al., 2017; Kim et al., 2019; Hoffmann et al., 2026), which are too few for a verdict. Two of the five are photoemission values that their authors think 0.3 and 0.4 eV too small, and two more junctions were left out since laboratories disagree. Its mean error was 0.58 eV in a value, more than the measured values' mean size of 0.34 eV, and 0.43 eV in a change between two junctions, which beats predicting no change (0.73 eV) only through one of the five. Two barriers calculated as 1.1 eV were measured as 0.16 and 0.30 eV, and one calculated as −0.54 eV as 0.15 eV. HSE06, which hadn't been chosen beforehand, did better on the same five, with 0.37 eV in a value and 0.16 eV in a change. The barrier for electrons did worse than predicting no change, with a mean error of 1.2 eV on six junctions, whose values were derived from valence offsets and gaps, or from tunnelling fits that their authors call underestimates (Kim et al., 2017 and 2019; Cho et al., 2021). Alloys and the gaps are unchecked.", "properties": {"barrier for holes": {"bar": "missed, with too few cases, an error in a change of 0.43 eV, against a bar of 0.35 and 0.73 for predicting no change, and an error in a value of 0.58 eV, against a bar of 0.17", "least_change_taken_as_resolved": "0.75 eV"}}, "failed": {"barrier for electrons": "an error in a change of 0.83 eV, against a bar of 0.13 and 0.27 for predicting no change"}}, "warnings": "An alloy is one small ordered cell, the interfaces are undoped, and the atoms don't vibrate. Whether a layer could be grown, or would relax its strain, separate or take another structure, is untested. Each bulk layer keeps a centre of inversion, so a ferroelectric is calculated unpolarised. The superlattice's free planes can polarise. In five junctions with a titanate, barring their moves in the plane changed the r²SCAN line-up by up to 0.05 eV. Relaxed in the DFT code's r²SCAN, eleven alloys' lattice constants lay from 0.1% below to 0.8% above the interpolated ones, so an alloy's strains can be out by that much. Two B cations in equal amounts are in rock-salt order, whose gap may be far from a random alloy's. The layers share an AO plane at one interface and a BO₂ plane at the other, and the barriers are the mean of the two. Those planes leave no charge even where the cations' valences differ, so any electron gas is left out.", "definitions": "The barrier for electrons is the second layer's conduction edge less the first's, and that for holes is the first's valence edge less the second's. Of the four methods, the last is the result, and the only one that the check against measurements speaks of. The substrate only sets the lattice in the plane. Strain is positive under tension, against a lattice that in an alloy is interpolated linearly between calculated ones.", "barriers_from_the_first_layer_into_the_second_eV": {"r²SCAN": {"electrons": 3.979, "holes": -0.641}, "HSE06": {"electrons": 4.53, "holes": -0.511}, "dielectric-dependent hybrid": {"electrons": 4.589, "holes": -0.476}, "that hybrid with spin–orbit coupling": {"electrons": 4.591, "holes": -0.662}}, "calculated_alignment": "staggered (type II)", "layers": [{"material": "BaSnO₃", "is_an_ordered_model_of_an_alloy": false, "strains_along_the_cell_vectors_in_the_plane_percent": [1.61, 1.61], "principal_strains_in_the_plane_percent": [1.61, 1.61], "strain_along_the_growth_percent": -0.95, "mean_bonds_A": {"Sn–O": 2.081}, "mean_B_O_B_angles_degrees": {"in the plane": 180.0, "across the plane": 180.0}, "electronic_permittivity_r2scan": 4.44, "share_of_exact_exchange": 0.225, "orbitals_of_the_edges_r2scan": {"valence": {"O 2p": 0.999}, "conduction": {"O 2s": 0.259, "Sn 5s": 0.688, "Ba 5s": 0.006, "Ba 6s": 0.047}}, "gap_eV": {"r²SCAN": 1.275, "HSE06": 2.21, "dielectric-dependent hybrid": 2.673, "that hybrid with spin–orbit coupling": 2.676}, "structure_before_relaxing_A": {"symbols": ["O", "O", "O", "O", "O", "O", "O", "O", "O", "O", "O", "O", "Sn", "Sn", "Sn", "Sn", "Ba", "Ba", "Ba", "Ba"], "cell": [[5.936, 0.0, 0.0], [0.0, 5.936, 0.0], [0.0, 0.0, 8.183249]], "positions": [[1.3356, 1.6324, -0.204577], [4.3036, 1.3356, 0.204577], [1.6324, 4.6004, -0.204577], [4.6004, 4.3036, 0.204577], [0.296806, 0.0, 2.045812], [2.671194, 2.968, 2.045812], [1.3356, 1.6324, 4.296202], [4.3036, 1.3356, 3.887048], [1.6324, 4.6004, 4.296202], [4.6004, 4.3036, 3.887048], [-0.296806, 0.0, 6.137437], [3.264806, 2.968, 6.137437], [0.0, 0.0, 0.0], [2.968, 2.968, 0.0], [0.0, 0.0, 4.091625], [2.968, 2.968, 4.091625], [2.968, 0.0, 2.045812], [0.0, 2.968, 2.045812], [2.968, 0.0, 6.137437], [0.0, 2.968, 6.137437]]}, "structure_after_relaxing_A": {"symbols": ["O", "O", "O", "O", "O", "O", "O", "O", "O", "O", "O", "O", "Sn", "Sn", "Sn", "Sn", "Ba", "Ba", "Ba", "Ba"], "cell": [[5.936, 0.0, 0.0], [0.0, 5.936, 0.0], [0.0, 0.0, 8.183701]], "positions": [[1.484113, 1.483871, 8.183232], [4.452113, 1.484129, 0.00047], [1.483887, 4.451871, 8.183232], [4.451887, 4.452129, 0.00047], [0.00066, -0.000236, 2.045925], [2.96734, 2.967764, 2.045925], [1.484113, 1.483871, 4.09232], [4.452113, 1.484129, 4.091381], [1.483887, 4.451871, 4.09232], [4.451887, 4.452129, 4.091381], [5.93534, 0.000236, 6.137776], [2.96866, 2.968236, 6.137776], [0.0, 0.0, 0.0], [2.968, 2.968, 0.0], [0.0, 0.0, 4.091851], [2.968, 2.968, 4.091851], [2.967631, -4.5e-05, 2.045925], [0.000369, 2.967955, 2.045925], [2.968369, 4.5e-05, 6.137776], [-0.000369, 2.968045, 6.137776]]}}, {"material": "LaLu₀.₇₅Y₀.₂₅O₃", "is_an_ordered_model_of_an_alloy": true, "strains_along_the_cell_vectors_in_the_plane_percent": [0.0, 0.0], "principal_strains_in_the_plane_percent": [0.0, 0.0], "strain_along_the_growth_percent": 0.1, "mean_bonds_A": {"Lu–O": 2.216, "Y–O": 2.251}, "warning": "The spin–orbit shift of a valence edge with Lu 4f in it is r²SCAN's, and is too large. In LaLuO₃ the DFT code gives 0.21 eV in r²SCAN, and 0.04 eV in the hybrid itself.", "mean_B_O_B_angles_degrees": {"in the plane": 142.6, "across the plane": 139.0}, "electronic_permittivity_r2scan": 4.33, "share_of_exact_exchange": 0.231, "orbitals_of_the_edges_r2scan": {"valence": {"O 2p": 0.713, "Lu 5p": 0.007, "Lu 4f": 0.258, "La 5d": 0.013, "La 4f": 0.006}, "conduction": {"O 2p": 0.018, "Lu 5d": 0.213, "Y 4d": 0.112, "La 5d": 0.128, "La 4f": 0.528}}, "gap_eV": {"r²SCAN": 4.614, "HSE06": 6.229, "dielectric-dependent hybrid": 6.786, "that hybrid with spin–orbit coupling": 6.604}, "structure_before_relaxing_A": {"symbols": ["O", "O", "O", "O", "O", "O", "O", "O", "O", "O", "O", "O", "Lu", "Lu", "Lu", "Y", "La", "La", "La", "La"], "cell": [[5.936, 0.0, 0.0], [0.0, 5.936, 0.0], [0.0, 0.0, 8.395]], "positions": [[1.3356, 1.6324, -0.209869], [4.3036, 1.3356, 0.209869], [1.6324, 4.6004, -0.209869], [4.6004, 4.3036, 0.209869], [0.296808, 0.0, 2.09875], [2.671192, 2.968, 2.09875], [1.3356, 1.6324, 4.407369], [4.3036, 1.3356, 3.987631], [1.6324, 4.6004, 4.407369], [4.6004, 4.3036, 3.987631], [-0.296808, 0.0, 6.29625], [3.264808, 2.968, 6.29625], [0.0, 0.0, 0.0], [2.968, 2.968, 0.0], [0.0, 0.0, 4.1975], [2.968, 2.968, 4.1975], [2.968, 0.0, 2.09875], [0.0, 2.968, 2.09875], [2.968, 0.0, 6.29625], [0.0, 2.968, 6.29625]]}, "structure_after_relaxing_A": {"symbols": ["O", "O", "O", "O", "O", "O", "O", "O", "O", "O", "O", "O", "Lu", "Lu", "Lu", "Y", "La", "La", "La", "La"], "cell": [[5.936, 0.0, 0.0], [0.0, 5.936, 0.0], [-0.010194, -0.017935, 8.403675]], "positions": [[1.162995, 1.782024, 7.875269], [4.139804, 1.165143, 0.531696], [1.786002, 4.752922, 7.87198], [4.762811, 4.136041, 0.528406], [0.718847, 0.296322, 2.098716], [2.237767, 3.270989, 2.075085], [1.131336, 1.795811, 4.758795], [4.138594, 1.13183, 3.639659], [1.787212, 4.786235, 4.764016], [4.79447, 4.122254, 3.64488], [5.206959, -0.314256, 6.304959], [3.688039, 2.647076, 6.32859], [0.0, 0.0, 0.0], [2.968, 2.968, 0.0], [-0.005097, -0.008967, 4.201838], [2.962903, 2.959033, 4.201838], [3.041099, -0.266529, 2.079326], [-0.074736, 2.69525, 2.083469], [2.884707, 0.248594, 6.324349], [0.064542, 3.222815, 6.320206]]}}], "superlattice": {"thicknesses_A": {"BaSnO₃": 22.5, "LaLu₀.₇₅Y₀.₂₅O₃": 27.3}, "atoms_held": [1, 3, 6, 8, 11, 14, 17, 20, 23, 26, 29, 31, 34, 36, 39, 42, 45, 48, 51, 53, 56, 59, 63, 66, 70, 73, 76, 79, 82, 85, 89, 92, 95, 98, 102, 105, 108, 111, 115, 118], "structure_before_relaxing_A": {"symbols": ["O", "O", "O", "O", "O", "O", "O", "O", "O", "O", "O", "O", "O", "O", "O", "O", "O", "O", "O", "O", "O", "O", "O", "O", "O", "O", "O", "O", "O", "O", "O", "O", "O", "Sn", "Sn", "Sn", "Sn", "Sn", "Sn", "Sn", "Sn", "Sn", "Sn", "Sn", "Ba", "Ba", "Ba", "Ba", "Ba", "Ba", "Ba", "Ba", "Ba", "Ba", "Ba", "O", "O", "O", "O", "O", "O", "O", "O", "O", "O", "O", "O", "O", "O", "O", "O", "O", "O", "O", "O", "O", "O", "O", "O", "O", "O", "O", "O", "O", "O", "O", "O", "O", "O", "O", "O", "O", "O", "O", "Lu", "Lu", "Lu", "Lu", "Lu", "Lu", "Lu", "Lu", "Lu", "Lu", "Y", "Y", "Y", "La", "La", "La", "La", "La", "La", "La", "La", "La", "La", "La", "La", "La"], "cell": [[5.936, 0.0, 0.0], [0.0, 5.936, 0.0], [-0.03313, -0.058289, 49.817122]], "positions": [[1.450982, 1.425582, 49.816652], [1.484113, 1.483871, 8.183232], [1.484113, 1.483871, 16.366933], [4.452113, 1.484129, 8.184171], [4.452113, 1.484129, 16.367872], [1.450756, 4.393582, 49.816652], [1.483887, 4.451871, 8.183232], [1.483887, 4.451871, 16.366933], [4.451887, 4.452129, 8.184171], [4.451887, 4.452129, 16.367872], [0.00066, -0.000236, 2.045925], [0.00066, -0.000236, 10.229626], [0.00066, -0.000236, 18.413327], [2.96734, 2.967764, 2.045925], [2.96734, 2.967764, 10.229626], [2.96734, 2.967764, 18.413327], [1.484113, 1.483871, 4.09232], [1.484113, 1.483871, 12.276021], [1.484113, 1.483871, 20.459722], [4.452113, 1.484129, 4.091381], [4.452113, 1.484129, 12.275082], [4.452113, 1.484129, 20.458783], [1.483887, 4.451871, 4.09232], [1.483887, 4.451871, 12.276021], [1.483887, 4.451871, 20.459722], [4.451887, 4.452129, 4.091381], [4.451887, 4.452129, 12.275082], [4.451887, 4.452129, 20.458783], [-0.00066, 0.000236, 6.137776], [-0.00066, 0.000236, 14.321477], [2.96866, 2.968236, 6.137776], [2.96866, 2.968236, 14.321477], [2.96866, 2.968236, 22.505178], [0.0, 0.0, -0.0], [0.0, 0.0, 8.183701], [0.0, 0.0, 16.367402], [2.968, 2.968, 8.183701], [2.968, 2.968, 16.367402], [0.0, 0.0, 4.091851], [0.0, 0.0, 12.275552], [0.0, 0.0, 20.459253], [2.968, 2.968, 4.091851], [2.968, 2.968, 12.275552], [2.968, 2.968, 20.459253], [2.967631, -4.5e-05, 2.045925], [2.967631, -4.5e-05, 10.229626], [2.967631, -4.5e-05, 18.413327], [0.000369, 2.967955, 2.045925], [0.000369, 2.967955, 10.229626], [0.000369, 2.967955, 18.413327], [2.968369, 4.5e-05, 6.137776], [2.968369, 4.5e-05, 14.321477], [-0.000369, 2.968045, 6.137776], [-0.000369, 2.968045, 14.321477], [-0.000369, 2.968045, 22.505178], [1.17064, 1.795475, 24.07769], [1.160446, 1.77754, 32.481365], [1.150252, 1.759605, 40.88504], [4.137256, 1.160659, 25.137792], [4.127062, 1.142724, 33.541467], [4.116868, 1.124789, 41.945142], [4.139804, 1.165143, 0.531696], [1.793648, 4.766373, 24.074401], [1.783454, 4.748438, 32.478076], [1.77326, 4.730503, 40.881751], [4.760262, 4.131557, 25.134502], [4.750068, 4.113622, 33.538177], [4.739875, 4.095687, 41.941852], [4.762811, 4.136041, 0.528406], [0.716298, 0.291838, 26.704812], [0.706104, 0.273903, 35.108487], [0.69591, 0.255968, 43.512162], [2.235218, 3.266505, 26.681181], [2.225024, 3.24857, 35.084856], [2.21483, 3.230635, 43.488531], [1.128787, 1.791327, 29.364891], [1.118594, 1.773392, 37.768566], [1.108399, 1.755457, 46.172241], [4.136046, 1.127346, 28.245755], [4.125852, 1.109411, 36.64943], [4.115658, 1.091476, 45.053105], [1.784663, 4.781751, 29.370112], [1.774469, 4.763816, 37.773787], [1.764276, 4.745881, 46.177462], [4.791922, 4.11777, 28.250976], [4.781728, 4.099835, 36.654651], [4.771533, 4.0819, 45.058326], [5.214604, 5.635195, 22.50738], [5.204411, 5.61726, 30.911055], [5.194216, 5.599325, 39.31473], [5.184022, 5.58139, 47.718405], [3.68549, 2.642592, 30.934686], [3.675296, 2.624657, 39.338361], [3.665102, 2.606722, 47.742036], [-0.002548, -0.004484, 24.606096], [-0.012742, -0.022419, 33.009771], [-0.022936, -0.040354, 41.413446], [2.965452, 2.963516, 24.606096], [2.955258, 2.945581, 33.009771], [2.945064, 2.927646, 41.413446], [2.968, 2.968, -0.0], [-0.007645, -0.013451, 28.807934], [-0.017839, -0.031386, 37.211609], [-0.028033, -0.049321, 45.615284], [2.960354, 2.954549, 28.807934], [2.95016, 2.936614, 37.211609], [2.939966, 2.918679, 45.615284], [3.03855, 5.664987, 26.685422], [3.028356, 5.647052, 35.089097], [3.018162, 5.629117, 43.492772], [5.858716, 2.690766, 26.689565], [5.848522, 2.672831, 35.09324], [5.838328, 2.654896, 43.496915], [2.892352, 0.262045, 22.52677], [2.882159, 0.24411, 30.930445], [2.871964, 0.226175, 39.33412], [2.861771, 0.20824, 47.737795], [0.061994, 3.218331, 30.926302], [0.0518, 3.200396, 39.329977], [0.041606, 3.182461, 47.733652]]}, "structure_after_relaxing_A": {"symbols": ["O", "O", "O", "O", "O", "O", "O", "O", "O", "O", "O", "O", "O", "O", "O", "O", "O", "O", "O", "O", "O", "O", "O", "O", "O", "O", "O", "O", "O", "O", "O", "O", "O", "Sn", "Sn", "Sn", "Sn", "Sn", "Sn", "Sn", "Sn", "Sn", "Sn", "Sn", "Ba", "Ba", "Ba", "Ba", "Ba", "Ba", "Ba", "Ba", "Ba", "Ba", "Ba", "O", "O", "O", "O", "O", "O", "O", "O", "O", "O", "O", "O", "O", "O", "O", "O", "O", "O", "O", "O", "O", "O", "O", "O", "O", "O", "O", "O", "O", "O", "O", "O", "O", "O", "O", "O", "O", "O", "O", "Lu", "Lu", "Lu", "Lu", "Lu", "Lu", "Lu", "Lu", "Lu", "Lu", "Y", "Y", "Y", "La", "La", "La", "La", "La", "La", "La", "La", "La", "La", "La", "La", "La"], "cell": [[5.936, 0.0, 0.0], [0.0, 5.936, 0.0], [-0.03313, -0.058289, 49.817122]], "positions": [[1.177001, 1.573345, 49.358634], [1.484113, 1.483871, 8.183232], [1.468937, 1.49361, 16.345429], [4.452113, 1.484129, 8.184171], [4.444947, 1.482842, 16.42843], [1.576298, 4.651317, 49.353855], [1.483887, 4.451871, 8.183232], [1.484693, 4.457179, 16.308119], [4.451887, 4.452129, 8.184171], [4.453938, 4.443705, 16.407106], [0.215571, 0.019162, 2.011337], [0.00066, -0.000236, 10.229626], [0.127551, -0.05877, 18.418808], [2.793189, 2.972841, 2.096271], [2.96734, 2.967764, 10.229626], [2.811634, 3.00408, 18.419213], [1.504486, 1.441928, 4.189468], [1.484113, 1.483871, 12.276021], [1.549514, 1.399251, 20.611976], [4.471134, 1.474645, 4.028197], [4.452113, 1.484129, 12.275082], [4.483891, 1.516765, 20.248088], [1.456517, 4.422608, 4.187766], [1.483887, 4.451871, 12.276021], [1.502006, 4.477075, 20.669351], [4.452613, 4.453648, 4.026217], [4.451887, 4.452129, 12.275082], [4.365809, 4.523823, 20.396537], [-0.059629, -0.005213, 6.144108], [-0.00066, 0.000236, 14.321477], [3.028787, 2.96406, 6.140305], [2.96866, 2.968236, 14.321477], [3.204169, 2.701988, 22.445079], [-0.065531, 0.00789, -0.082037], [0.0, 0.0, 8.183701], [0.006305, -0.003177, 16.369076], [2.968, 2.968, 8.183701], [2.951429, 2.972097, 16.367958], [0.020256, -0.014693, 4.085151], [0.0, -0.0, 12.275552], [-0.019778, 0.008878, 20.465793], [2.951835, 2.954084, 4.10148], [2.968, 2.968, 12.275552], [2.9815, 2.977203, 20.459939], [2.975414, -0.030996, 2.113016], [2.967631, -4.5e-05, 10.229626], [2.957687, 0.004589, 18.408355], [-0.005506, 2.923886, 2.099647], [0.000369, 2.967955, 10.229626], [-0.007995, 2.975921, 18.3922], [2.977709, -0.007452, 6.14599], [2.968369, 4.5e-05, 14.321477], [-0.007189, 2.96068, 6.144017], [-0.000369, 2.968045, 14.321477], [-0.001605, 3.020931, 22.502567], [1.09786, 1.882069, 24.439547], [1.160446, 1.77754, 32.481365], [1.15342, 1.763068, 40.881598], [4.127337, 1.126763, 24.89609], [4.127062, 1.142724, 33.541467], [4.129762, 1.150717, 41.957255], [4.221318, 1.174038, 0.130373], [1.985646, 4.917923, 24.103898], [1.783454, 4.748438, 32.478076], [1.765165, 4.73385, 40.875644], [4.780514, 4.138775, 25.066895], [4.750068, 4.113622, 33.538177], [4.719477, 4.125233, 41.96849], [4.751928, 4.227048, 0.106421], [0.735463, 0.229638, 26.719575], [0.706104, 0.273903, 35.108487], [0.71056, 0.274809, 43.50351], [2.277151, 3.322461, 26.685191], [2.225024, 3.24857, 35.084856], [2.196279, 3.24813, 43.474041], [1.173097, 1.776982, 29.363116], [1.118594, 1.773392, 37.768566], [1.082635, 1.790846, 46.17746], [4.192078, 1.177059, 28.141241], [4.125852, 1.109411, 36.64943], [4.126917, 1.103418, 45.050266], [1.764263, 4.751904, 29.417365], [1.774469, 4.763816, 37.773787], [1.820282, 4.803316, 46.155623], [4.793187, 4.150803, 28.21212], [4.781728, 4.099835, 36.654651], [4.794522, 4.077175, 45.113077], [5.523103, 5.967654, 22.457115], [5.196414, 5.623603, 30.908298], [5.194216, 5.599325, 39.31473], [5.289495, 5.671274, 47.699774], [3.705404, 2.639169, 30.931119], [3.675296, 2.624657, 39.338361], [3.57336, 2.641919, 47.684252], [0.10281, -0.027019, 24.634407], [-0.012742, -0.022419, 33.009771], [-0.021007, -0.030838, 41.409234], [2.927784, 2.961437, 24.628291], [2.955258, 2.945581, 33.009771], [2.938894, 2.937419, 41.408821], [3.004467, 2.996976, -0.040863], [0.003594, -0.011515, 28.79856], [-0.017839, -0.031386, 37.211609], [0.008228, -0.036034, 45.592738], [2.995699, 2.972438, 28.800388], [2.95016, 2.936614, 37.211609], [2.908251, 2.929252, 45.586582], [3.094114, 5.681408, 26.598606], [3.028356, 5.647052, 35.089097], [3.029393, 5.64247, 43.495016], [5.911979, 2.690435, 26.644401], [5.848522, 2.672831, 35.09324], [5.819024, 2.662683, 43.502428], [3.058905, 0.165935, 22.480319], [2.874164, 0.246517, 30.93227], [2.871964, 0.226175, 39.33412], [2.880021, 0.212184, 47.768385], [0.088965, 3.224978, 30.909344], [0.0518, 3.200396, 39.329977], [-0.040369, 3.157812, 47.752431]]}}, "run_times": ["r²SCAN relaxation of a strained layer in the DFT code, 4 runs (20 atoms): 32 to 172 s each on 16 vCPUs (AMD EPYC).", "r²SCAN bands and permittivity of a strained layer in the DFT code, 2 runs (20 atoms): 113 to 134 s each on 16 vCPUs (AMD EPYC, Intel Xeon).", "r²SCAN, HSE06, dielectric-dependent hybrid and spin–orbit levels of a strained layer in the DFT code, 2 runs (20 atoms): 115 to 251 s each on 16 vCPUs (AMD EPYC).", "r²SCAN relaxation of the superlattice (120 atoms): 592 s on 16 vCPUs (AMD EPYC)."]}